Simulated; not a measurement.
{"formula": "U2Ti3Si4", "space_group": "P2_1/c", "property": "electric field gradients and quadrupole couplings", "method": {"name": "r²SCAN", "program": "dft", "known_error": "In our tests on 74 crystals, none a known magnet or with a U, 83 quadrupole couplings lay typically 10% from the measured ones, but small ones can be far off, and in four salts with nearly degenerate d orbitals Fe's Mössbauer splittings were mostly 1.6 to 3 times too large."}, "notes": ["The gradients are for atoms at rest. Vzz is the tensor's principal value of largest size. A coupling is the size of eQVzz/h, for the isotope's tabulated quadrupole moment Q (Stone, IAEA, INDC(NDS)-0833, 2021). A site's number counts its element's sites in the structure's order.", "Spin–orbit coupling is left out, which can move the gradients at and beside U. In our tests it moved some heavy elements' by next to nothing, and Bi's in Bi₂Se₃ by over half.", "The remaining notes are on the crystal's structure and ground state.", "A partly filled 5f shell has several states in r²SCAN, and a calculation can end in one that is up to 0.1 eV per atom above the lowest, with another gap and another ranking of the magnetic orders. In our tests, r²SCAN's volumes for metals with moments on uranium ran from 4% too small to 7% too large.", "DFT can miss strong correlation in the 5f bands of uranium, so the real states at the Fermi level may be quite different.", "r²SCAN can give a metal moments that are too large, or that the real one lacks, and can choose the wrong order."], "caution": "Some of these results are doubtful; see the notes after them.", "structure": {"cell": {"a": 6.994, "b": 6.964, "c": 6.937, "beta": 109.69}, "sites": [["U", "4e", 0.323, 0.1567, 0.4406], ["Ti", "2a", 0, 0, 0], ["Ti", "4e", 0.2469, 0.6737, 0.249], ["Si", "4e", 0.0089, 0.1305, 0.634], ["Si", "4e", 0.4139, 0.5412, 0.6238]], "relaxed_in": "r²SCAN", "starting_structure": "a calculated one from the Materials Project"}, "values": {"sites": {"U": {"Vzz_1e21_V_per_m2": null}, "Ti1": {"Vzz_1e21_V_per_m2": 1.45, "asymmetry": 0.52, "Vzz_axis": "at 74° to its shortest bond (to Si)", "isotope": "49Ti", "quadrupole_coupling_size_MHz": 8.65, "highest_NQR_line_MHz": 1.8}, "Ti2": {"Vzz_1e21_V_per_m2": 1.38, "asymmetry": 0.36, "Vzz_axis": "at 46° to its shortest bond (to Si)", "isotope": "49Ti", "quadrupole_coupling_size_MHz": 8.27, "highest_NQR_line_MHz": 1.75}, "Si1": {"Vzz_1e21_V_per_m2": 2.53, "asymmetry": 0.49}, "Si2": {"Vzz_1e21_V_per_m2": 2.0, "asymmetry": 0.65}}}, "ground_state": {"method": "r²SCAN", "program": "dft", "energy_above_hull_meV_per_atom": 0, "magnetic_order": "ferrimagnetic", "kind_of_order_is_decided_in_this_method": false}, "notes_on_the_results": {"notes": ["In 10²¹ V/m², Vzz comes out as +48.9 (asymmetry 0.12) at U. That isn't given as a value, since the f shell may be partly filled, and this calculation can't be relied on for which of its orbitals are filled.", "At Si1 and Si2, a coarser mesh of k-points may change the gradient by up to a quarter, or by 0.04 × 10²¹ V/m² where it is small.", "The gradients are those of the magnetic state, whose order, uneven filling of the orbitals or slight distortion can give a site a gradient or an asymmetry that the structure's symmetry forbids. Where it makes a site's atoms differ, the largest is given. Vzz runs from +1.31 to +1.38 at Ti2. An NQR line leaves out the hyperfine field of that order, which would split it.", "The remaining notes are on the crystal's structure and ground state.", "The ground state's moments on uranium are the spins alone, without the orbital moments that spin–orbit coupling brings. The real moments on uranium, and their order, may be quite different, and in many such metals they vanish.", "The magnetic order is undecided, since the lowest states are too close to rank with confidence.", "Against the structure on which the magnetic orders were first compared, the lowest one's relaxation shifts atoms by up to 0.06 Å."]}, "run_times": {"this_property": ["r²SCAN single point with electric field gradients, 2 runs (18 atoms, spin-polarised): 6.0 min (280 k-points) and 16 min (576 k-points) on 16 vCPUs (AMD EPYC)."]}}